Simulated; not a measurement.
{"material": "amorphous Ni₅₁Ta₂₄Zr₁₄P₁₁", "family": "amorphous metals", "design": {"base": "Ni", "second": "Ta", "second_percent": 24, "third": "P", "third_percent": 11, "fourth": "Zr", "fourth_percent": 14}, "nominal_atomic_percent": {"Ni": 51.0, "P": 11.0, "Ta": 24.0, "Zr": 14.0}, "method": "One cell of this glass, which learned potentials quenched from the melt and DFT then relaxed. One cell's values scatter about the glass's. So fast a quench leaves more disorder than a real glass has, and the composition may really crystallise or unmix. VASP then calculated the cells in r²SCAN at one k-point, without spin. A cell counts as relaxed if no force is over 0.15 eV/Å. For the moduli, our DFT code relaxed the atoms of this cell further, to a tolerance of 0.01 eV/Å, in r²SCAN at one k-point, at VASP's volume and with spin treated as in VASP. No atom moved by more than 0.02 Å. Our DFT code then relaxed the atoms again under each of six strains, at ±1%. A cell gives no moduli if an atom then moves by over 0.15 Å. One k-point is coarse for a metal, so a finer mesh could move the moduli either way. The moduli are Voigt's averages, an upper bound. Neighbours are counted within the mean of their solid-angle shells (but within 0.4 Å of the sum of their covalent radii for a pair of B or P with B, Si, P or Ge), and their means are over the atoms. The mean bond length is over all those pairs. The check against measurements used each kind of bond's median instead, and not this mean. The formation energy is from the elements' crystals and molecules, whose runs had their own cutoff and k-meshes, with no correction.", "check_against_measurements": {"summary": "Against measurements on amorphous metals, this method's mean error, and its root-mean-square error in a change, were: density 3% high and 9% (31 cases); Young's modulus 9% low and 17% (58 cases, and 2 with no value). Over amorphous materials of all sorts, they were 1% high and 2% for 50 bond lengths, and 1% high and 13% for 53 coordination numbers. No formation energy or thermal conductivity was compared. Magnetisations were compared almost only for alloys rich in Fe, Co and Ni. The spins start parallel, so a dilute alloy can keep a moment here and really be no ferromagnet, as Co₄₅Y₅₅ did, with 0.12 T. Moduli for which DFT relaxed the atoms under strain, as here, weren't compared with measurements. In those that were, a learned potential proposed how the atoms shift, which relaxes them less fully, and so gives stiffer values. So this record's method is probably further below measured moduli, on average, than that comparison shows.", "properties": {"density": {"bar": "missed, with an error in a change of 9%, against a bar of 5.5% and 80% for predicting no change", "least_change_taken_as_resolved": "10%"}, "Young's modulus": {"bar": "unchecked", "least_change_taken_as_resolved": "22%"}}}, "atoms_in_the_cell": {"Ni": 52, "P": 11, "Ta": 25, "Zr": 14}, "density_g_per_cm3": 10.594, "youngs_modulus_gpa": 132.591, "mean_coordination": 11.98, "mean_bond_length_angstrom": 2.746, "formation_energy_ev_per_atom": -0.384, "bulk_modulus_gpa": 188.169, "shear_modulus_gpa": 47.951, "failures": [], "structure_from_the_learned_potential": {"cubic_cell_side_angstrom": 11.295, "positions_angstrom": {"Ni": [[9.109, 0.261, 4.847], [5.413, 11.07, 6.801], [2.907, 9.139, 7.863], [9.86, 4.85, 1.745], [5.163, 4.831, 6.345], [5.318, 7.707, 0.775], [8.352, 2.79, 5.596], [10.788, 6.234, 3.531], [6.718, 1.108, 4.374], [8.179, 8.174, 3.686], [4.317, 5.063, 8.847], [0.142, 10.781, 5.509], [2.951, 4.431, 2.328], [6.857, 2.353, 2.12], [0.474, 9.819, 0.987], [5.959, 5.817, 10.529], [2.264, 7.619, 6.094], [3.504, 6.88, 2.302], [3.872, 6.698, 7.38], [11.05, 0.598, 3.411], [1.218, 10.126, 3.381], [4.204, 6.512, 4.765], [5.63, 3.895, 0.596], [1.155, 7.837, 2.375], [3.048, 8.488, 4.093], [0.512, 8.77, 7.335], [3.236, 2.957, 0.32], [0.355, 6.374, 6.472], [6.274, 3.664, 9.447], [3.646, 0.535, 0.782], [7.55, 9.494, 1.472], [3.054, 0.67, 3.6], [5.413, 1.744, 11.277], [7.391, 0.559, 0.355], [9.422, 7.001, 5.4], [2.802, 7.674, 0.147], [2.346, 3.085, 4.275], [3.282, 0.518, 7.965], [0.389, 3.914, 3.04], [1.917, 4.209, 9.734], [10.036, 9.765, 3.18], [1.639, 2.415, 8.031], [6.628, 6.656, 5.053], [7.158, 9.923, 5.416], [7.877, 4.975, 6.222], [6.416, 3.636, 4.431], [7.82, 5.478, 0.786], [2.093, 1.327, 10.184], [4.848, 10.54, 4.486], [1.801, 1.358, 5.922], [6.426, 3.028, 7.16], [11.251, 4.47, 8.151]], "P": [[4.14, 4.287, 4.486], [0.36, 2.28, 4.535], [7.994, 5.268, 9.709], [0.178, 0.036, 10.593], [4.71, 10.277, 8.694], [0.655, 7.819, 11.196], [8.167, 10.079, 10.668], [10.646, 3.017, 0.943], [7.754, 7.989, 6.387], [7.281, 7.308, 1.814], [7.897, 10.432, 3.436]], "Ta": [[8.334, 5.488, 3.582], [6.366, 1.062, 9.119], [9.469, 6.739, 7.972], [4.712, 7.843, 9.496], [9.247, 0.522, 9.156], [4.416, 2.496, 2.593], [8.721, 3.356, 8.224], [11.159, 2.558, 9.821], [2.573, 10.34, 5.646], [7.22, 9.457, 8.391], [7.692, 7.655, 10.52], [5.784, 0.067, 2.284], [3.936, 2.711, 9.193], [5.539, 10.061, 11.042], [10.292, 5.682, 10.411], [0.205, 8.328, 4.751], [5.549, 8.403, 3.316], [7.714, 0.778, 6.806], [9.601, 9.843, 6.847], [10.288, 9.02, 9.702], [3.734, 5.395, 11.249], [10.51, 1.633, 6.789], [0.764, 11.18, 8.146], [1.896, 5.97, 4.044], [6.519, 6.28, 7.929]], "Zr": [[2.466, 10.003, 10.236], [5.04, 8.539, 6.331], [3.235, 9.663, 1.931], [4.443, 1.906, 5.799], [5.581, 5.406, 2.536], [9.158, 2.551, 3.246], [1.073, 5.379, 0.992], [9.725, 0.21, 1.193], [1.537, 6.806, 8.872], [9.88, 7.673, 1.506], [8.177, 2.995, 11.232], [2.449, 4.482, 6.818], [10.462, 4.434, 5.603], [1.428, 1.582, 1.652]]}}, "structure_relaxed_by_dft": {"cubic_cell_side_angstrom": 11.295, "positions_angstrom": {"Ni": [[9.103, 0.242, 4.799], [5.434, 11.098, 6.802], [2.908, 9.126, 7.874], [9.883, 4.828, 1.737], [5.166, 4.904, 6.308], [5.373, 7.651, 0.773], [8.322, 2.84, 5.599], [10.815, 6.253, 3.525], [6.651, 1.083, 4.409], [8.216, 8.204, 3.723], [4.313, 5.045, 8.839], [0.125, 10.841, 5.43], [2.924, 4.423, 2.337], [6.854, 2.33, 2.13], [0.453, 9.792, 0.949], [5.969, 5.798, 10.526], [2.265, 7.633, 6.078], [3.515, 6.867, 2.27], [3.86, 6.721, 7.415], [11.027, 0.602, 3.326], [1.23, 10.136, 3.322], [4.263, 6.553, 4.722], [5.613, 3.896, 0.65], [1.174, 7.819, 2.343], [3.106, 8.535, 4.077], [0.517, 8.793, 7.311], [3.224, 2.972, 0.356], [0.348, 6.389, 6.484], [6.23, 3.632, 9.487], [3.622, 0.546, 0.828], [7.569, 9.473, 1.449], [3.124, 0.61, 3.539], [5.402, 1.754, 11.27], [7.379, 0.546, 0.295], [9.445, 7.024, 5.392], [2.824, 7.693, 0.07], [2.352, 3.031, 4.263], [3.326, 0.512, 7.958], [0.402, 3.962, 3.136], [1.902, 4.213, 9.74], [10.024, 9.792, 3.192], [1.648, 2.386, 8.009], [6.664, 6.673, 5.035], [7.192, 9.927, 5.465], [7.893, 5.009, 6.219], [6.366, 3.583, 4.453], [7.828, 5.471, 0.795], [2.083, 1.344, 10.233], [4.841, 10.525, 4.529], [1.823, 1.337, 5.907], [6.372, 3.083, 7.197], [11.237, 4.434, 8.15]], "P": [[4.081, 4.308, 4.502], [0.33, 2.241, 4.555], [7.97, 5.269, 9.709], [0.165, 11.293, 10.57], [4.758, 10.228, 8.681], [0.643, 7.793, 11.195], [8.162, 10.044, 10.664], [10.619, 2.958, 0.967], [7.764, 7.973, 6.408], [7.318, 7.282, 1.88], [7.835, 10.422, 3.42]], "Ta": [[8.355, 5.462, 3.597], [6.327, 1.046, 9.132], [9.466, 6.718, 7.971], [4.709, 7.814, 9.521], [9.225, 0.479, 9.144], [4.421, 2.525, 2.624], [8.689, 3.362, 8.254], [11.143, 2.536, 9.824], [2.545, 10.327, 5.687], [7.254, 9.447, 8.395], [7.682, 7.643, 10.554], [5.765, 0.076, 2.266], [3.897, 2.707, 9.212], [5.542, 10.006, 11.059], [10.282, 5.675, 10.375], [0.229, 8.35, 4.696], [5.606, 8.499, 3.287], [7.708, 0.819, 6.811], [9.631, 9.874, 6.823], [10.287, 8.987, 9.686], [3.745, 5.403, 11.251], [10.5, 1.665, 6.837], [0.752, 11.179, 8.134], [1.925, 6.006, 4.054], [6.514, 6.268, 7.925]], "Zr": [[2.519, 10.105, 10.211], [5.046, 8.54, 6.321], [3.227, 9.602, 1.868], [4.438, 1.912, 5.797], [5.602, 5.414, 2.598], [9.132, 2.524, 3.261], [1.068, 5.346, 0.98], [9.713, 0.228, 1.149], [1.516, 6.846, 8.885], [9.896, 7.659, 1.538], [8.176, 3.01, 11.249], [2.453, 4.514, 6.839], [10.468, 4.443, 5.594], [1.459, 1.675, 1.748]]}}, "run_times": ["melt and quench on the learned potential PET-MAD-S 1.6, 6 runs (98 to 102 atoms): 5,474 to 6,147 s each on 4 vCPUs (AMD EPYC).", "tight r²SCAN relaxation in our DFT code, 6 runs (98 to 102 atoms): 39 to 151 s each on 16 vCPUs (AMD EPYC, Intel Xeon).", "r²SCAN relaxations in our DFT code at a strain of each sign, 30 runs (98 to 102 atoms): 71 to 264 s each on 16 vCPUs (AMD EPYC, Intel Xeon)."]}